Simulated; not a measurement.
{"formula": "Ca3AlN3", "space_group": "P2_1/c", "property": "point defect", "of": {"defect": "N vacancy", "site": ["N", "4e", 0.3397, 0.0685, 0.6762]}, "method": {"name": "r²SCAN supercell at one k-point, searched from several starting structures in PBEsol, corrected for its size, and set against HSE06's band edges", "program": "VASP 6.6.1, with our DFT code for the band edges and the permittivity, and pydefect 0.10.1 for the correction", "known_error": "Seven anion vacancies' levels were 0.6 eV from measured ones on average; formation energies were 0.5 eV off for Schottky and Frenkel pairs, nearly all in halides, and a like calculation of neutral oxygen vacancies was 0.8 eV off."}, "notes": ["The remaining notes are on the crystal's structure and ground state.", "The gap in r²SCAN is typically 20 to 30% too narrow, by our tests."], "structure": {"cell": {"a": 6.854, "b": 6.099, "c": 9.761, "beta": 93.83}, "sites": [["Ca", "4e", 0.076, 0.1419, 0.1495], ["Ca", "4e", 0.3529, 0.7175, 0.8047], ["Ca", "4e", 0.3729, 0.2069, 0.9238], ["Al", "4e", 0.1601, 0.5904, 0.0601], ["N", "4e", 0.1033, 0.0389, 0.3823], ["N", "4e", 0.2585, 0.6242, 0.5288], ["N", "4e", 0.3397, 0.0685, 0.6762]], "relaxed_in": "r²SCAN", "starting_structure": "a calculated one from the Materials Project"}, "values": {"host_band_gap_eV": 3.64, "stable_charges": [3, 2, 1, 0, -1], "transition_levels": [{"charges": "+3/+2", "above_valence_band_eV": 0.46, "below_conduction_band_eV": 3.18}, {"charges": "+2/+1", "above_valence_band_eV": 1.3, "below_conduction_band_eV": 2.34}, {"charges": "+1/0", "above_valence_band_eV": 3.16, "below_conduction_band_eV": 0.48}, {"charges": "0/-1", "above_valence_band_eV": 3.38, "below_conduction_band_eV": 0.26}], "formation_energy_with_fermi_level_at_valence_band_top_eV": {"+3": -2.24, "+2": -1.78, "+1": -0.48, "0": 2.68, "-1": 6.05, "-2": 9.76, "-3": 14.14}, "formation_energy_with_fermi_level_in_mid_gap_eV": 1.34, "growth_for_these_energies": {"favours_the_defect": "most", "chemical_potentials_from_elements_at_0_K_eV": {"N": -1.68}, "in_equilibrium_with": ["solid Ca₃Al₂N₄ from the Materials Project", "solid Ca₂N from the Materials Project"]}, "opposite_growth": {"chemical_potentials_from_elements_at_0_K_eV": {"N": -1.03}, "in_equilibrium_with": ["N₂ gas at 1000 K and 1 bar"], "adds_to_formation_energy_eV": 0.65}, "unpaired_electrons": {"+3": 0, "+2": 1, "+1": 0, "0": 1, "-1": 2}, "capture_of_a_carrier": {"charge_before": 2, "captures": "electron", "zero_phonon_line_eV": 2.34, "relaxation_energy_eV": 0.6, "mean_phonon_energy_meV": 55, "huang_rhys_factor": 11.0, "classical_barrier_to_nonradiative_capture_eV": 1.25, "emission_peak_if_radiative_eV": 1.74, "emission_width_at_300_K_eV": 0.48}}, "ground_state": {"method": "r²SCAN", "program": "our DFT code", "energy_above_hull_meV_per_atom": 0, "magnetic_order": "none"}, "notes_on_the_results": {"notes": ["Charges from +3 to −3 were calculated, in a supercell of 112 atoms whose images lie 12.2 Å apart. There, at one mean-value k-point, away from Γ, VASP relaxed 20 defect structures with PBEsol, and then, with r²SCAN, the best at each charge that the defect held. A relaxation stops, often at its first step in the second functional, once it is predicted to gain under 4 meV more in the first or 8 meV in the second, and that gain is counted. One that runs out of steps may have up to 50 meV left. The size correction (after Kumagai and Oba) uses a static permittivity of 15 to 22 by axis. Of three sites it is on the one that is lowest at a charge of +3, by 0.05 and 0.19 eV in PBEsol. Its other charges were started only there, and on another site its levels may differ.", "Aligned by the mean electrostatic potential, HSE06's valence-band top lies 0.52 eV below r²SCAN's, and its conduction-band bottom 0.01 eV above r²SCAN's, whose gap is 3.10 eV with the supercell's settings. Unless it is said below, a deep level stays put while those edges move, so its depth changes by that edge's shift.", "At a charge of +3, its nearest Al (at first 1.88 Å away) moves about 0.25 Å outwards, and its nearest Ca (at first 2.29 Å away) moves about 0.05 Å outwards. At a charge of +2, with one unpaired electron and 52% of the atoms' spin on three N and one Ca, its nearest Al (at first 1.88 Å away) moves about 0.1 Å outwards, and its nearest Ca (at first 2.29 Å away) moves by under 0.05 Å on average. At a charge of +1, its nearest Al (at first 1.88 Å away) moves by under 0.05 Å on average, and its nearest Ca (at first 2.29 Å away) moves by under 0.05 Å on average. At a charge of 0, with one unpaired electron and 50% of the atoms' spin on four Ca, its nearest Al (at first 1.88 Å away) moves about 0.05 Å inwards, and its nearest Ca (at first 2.29 Å away) moves about 0.15 Å inwards. At a charge of −1, with two unpaired electrons and 49% of the atoms' spin on four Ca, its nearest Al (at first 1.88 Å away) moves about 0.1 Å inwards, and its nearest Ca (at first 2.29 Å away) moves about 0.2 Å inwards.", "At a charge of +2 the defect can capture an electron from the conduction-band bottom, which frees 2.34 eV. The atoms then move, by 1.7 amu^½ Å in mass-weighted distance, and give 0.60 eV to phonons, so the emission peaks at 1.74 eV. Of that relaxation, 0.23 eV is the correction for the cell's size, mostly for the ions' polarisation beyond it. The motion and its forces are only those within the cell. By the forces that set off that motion, the phonons' mean energy is 55 meV, and so the Huang–Rhys factor is 11. That makes the band 0.43 eV wide at half its height in the cold, and 0.48 eV at 300 K. The two states' parabolas cross 1.3 eV up, which is the classical barrier to capture without light. Any error in HSE06's gap passes into these energies. Stiff modes rule the phonons' mean energy, so the Huang–Rhys factor is a lower bound. In our tests in GaN, this method's emission peaks were 0.15 to 0.9 eV too low.", "N₂ is taken as no richer than at 1000 K and 1 bar, and all else is at 0 K. With the Fermi level less than 0.89 eV above the valence-band top its energy is below zero, so it would form until it had pushed the Fermi level back.", "The level (+3/+2) lies inside r²SCAN's own valence band, and would leave the gap if it moved with that edge to HSE06's. The charge 0 is stable by only 0.11 eV, which is within this method's error, so it may not be stable at all. Each charge's spin was chosen at a k-point that splits degenerate levels, and in PBEsol unless another came close there, so a higher one may be the true one. HSE06 often makes so wide a gap too narrow, by a few tenths of an eV or, in the widest, by over 2 eV, so levels may lie further from one edge or both than is given, and one just inside the true gap may be missed. The edges' error also passes into the formation energies of charged states, and of those with a shallow or localised carrier."]}, "run_times": {"this_property": ["Our DFT code, r²SCAN single point (28 atoms, 24 k-points): 16 s on 4 vCPUs (AMD EPYC).", "Our DFT code, HSE06 single point with band energies (28 atoms, 18 k-points, bands at 6 k-points): 2.1 min on 16 vCPUs (AMD EPYC).", "Our DFT code, r²SCAN single point with band energies (28 atoms, 48 k-points, bands at 4 k-points): 11 s on 16 vCPUs (AMD EPYC).", "Our DFT code, r²SCAN DFPT Γ-point phonons, permittivity and Born charges with their ground state (28 atoms, 24 k-points, further k-points of its own for the field's response): 81 s on 16 vCPUs (AMD EPYC).", "pydefect, finite-size charge corrections, 26 runs: 2 to 3 s each on 4 vCPUs, summing to 61 s.", "Its runs, timed or not, include those on the perfect crystal, and any on an element, but not those behind its hull of competing phases."]}}